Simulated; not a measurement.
{"formula": "Ba7Hf(BO3)6", "space_group": "R-3", "property": "refractive index and optical absorption", "method": {"name": "r²SCAN by independent particles, moved to HSE06's gap, without excitons, local fields, phonons or spin–orbit coupling", "program": "dft", "known_error": "In our tests on 54 crystals with direct gaps over 1.2 eV, it missed the refractive index measured below the gap by 3% on average, while Abbe numbers were about a quarter too high, and absorption near the edge was often only half the measured."}, "notes": ["The remaining notes are on the crystal's structure and ground state.", "The gap in r²SCAN is typically 20 to 30% too narrow, by our tests."], "structure": {"cell": {"a": 13.14, "c": 9.674}, "sites": [["Ba", "3a", 0, 0, 0], ["Ba", "18f", 0.0392, 0.4669, 0.3082], ["Hf", "3b", 0, 0, 0.5], ["B", "18f", 0.0582, 0.1944, 0.2487], ["O", "18f", 0.0038, 0.2541, 0.2043], ["O", "18f", 0.0373, 0.1483, 0.3847], ["O", "18f", 0.0435, 0.8654, 0.1685]], "relaxed_in": "r²SCAN", "starting_structure": "a guess, made by putting other elements into another crystal's structure, and relaxing or resizing it with learned potentials"}, "values": {"refractive_index_at_long_wavelengths": 1.74, "electronic_permittivity": 3.04, "refractive_index_at_589_nm": 1.76, "birefringence_at_long_wavelengths": 0.003, "birefringence_at_589_nm": 0.004, "abbe_number": 56, "onset_of_direct_absorption_at_1_per_μm_eV": 6.32, "onset_above_band_gap_eV": 0.32, "onset_of_direct_absorption_at_10_per_μm_eV": 6.51, "direct_absorption_at_589_nm_per_μm": 0, "efficiency_of_an_ideal_solar_cell_0.5_μm_thick_by_direct_absorption_percent": 0.0}, "ground_state": {"method": "r²SCAN", "program": "dft", "energy_above_hull_meV_per_atom": 0, "magnetic_order": "none"}, "notes_on_the_results": {"notes": ["Every transition is moved up by 1.10 eV, which makes the least direct gap 6.06 eV, as in HSE06. The band gap in HSE06 is 6.00 eV, and without phonons nothing is absorbed between the two.", "The transition across r²SCAN's least direct gap, at Γ, is forbidden or nearly so: its Kane energy 2|p|²/m is under 0.01 eV. The first transition at that point whose mean Kane energy is 1 eV or more lies 1.30 eV higher.", "The polarisations' onsets lie close together: their spread, from where one reaches 1 per μm to where all do, is 0.01 eV.", "Up to 13 eV, the mean ε₂, smoothed, has peaks of 0.53 at 6.6 eV, 3.0 at 8.1 eV and 3.5 at 9.8 eV.", "The onsets share the error of HSE06's gap. In our tests on crystals other than halides to which it gave 4 to 6 eV, HSE06 missed 14 measured band gaps by 0.4 eV on average, nearly always too narrow, and 28 edges of absorption by as much, either way."]}, "run_times": {"this_property": ["HSE06 single point with band energies (32 atoms, 3×3×3 k-mesh, bands at 4 k-points): 64 s on 16 vCPUs (AMD EPYC).", "r²SCAN single point with independent-particle optics, 2 runs (32 atoms, 54 k-points): 17 s (1 k-point for the optics, 103 empty bands) and 10 min (141 empty bands) on 16 vCPUs (AMD EPYC).", "Together these used 3.1 vCPU-hours."]}}